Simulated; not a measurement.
{"formula": "NaPb2AcS4", "space_group": "I4/mmm", "property": "relaxed structure and formation energy", "method": {"name": "r²SCAN+rVV10", "program": "dft", "known_error": "On compounds with a large volume per atom in our tests, it missed measured formation enthalpies by 0.06 eV per atom and volumes by 1.7% on average."}, "notes": ["A learned potential took the relaxation's first steps, and DFT finished it. No distortion of lower symmetry was looked for, except any that an order of spins or orbitals brings, so the crystal may be unstable against one.", "The values with spin–orbit coupling rest on a further run, with no atom moved. All the others leave it out. In our tests on four compounds of Pb, formation energies lay 0.12 eV per atom below measured enthalpies on average without the coupling, and 0.03 below with it.", "The hull is built from a list of measured and predicted phases of these elements, in the same method. Most of those were relaxed by a learned potential and then loosely by DFT, which in a few left the potential's cell as it was.", "Without spin–orbit coupling, which lowers free atoms of Tl, Pb, Bi and Po, the cohesive energy is too high.", "A label such as S1 counts that element's sites, in the structure's order.", "The formation energy is relative to bcc Na, fcc Pb, fcc Ac and orthorhombic S₈.", "Our list of phases has no other structure of this formula, so none was compared.", "Actinium has no stable isotope, so this crystal is radioactive.", "Its two gaps alone don't show whether spin–orbit coupling has inverted the bands.", "Without spin–orbit coupling, the gap in r²SCAN+rVV10 of a compound of Pb, Bi or Po can be far wider than the real one, as it is in PbTe and Bi₂Te₃.", "With spin–orbit coupling a gap in r²SCAN+rVV10 is usually too narrow, unless the bands are inverted, so it needn't be nearer the real one than the gap without."], "values": {"formation_energy_eV_per_atom": -1.404, "energy_above_hull_meV_per_atom": 0, "cohesive_energy_eV_per_atom": 4.34, "band_gap_eV": 1.12, "gap_is_direct": true, "least_direct_gap_eV": 1.12, "density_g_per_cm3": 6.23, "volume_Å3_per_atom": 26.41, "magnetic_order": "none", "formation_energy_with_spin_orbit_eV_per_atom": -1.34, "band_gap_with_spin_orbit_eV": 0.4, "least_direct_gap_with_spin_orbit_eV": 0.4, "dimensions_of_bonding": 3, "is_polar": false, "nearest_neighbours_Å": {"Ac–S": 2.98, "Na–S": 2.98, "Pb–S": 2.98}, "neighbours": {"Na": "6 S (4 at 2.98 and 2 at 2.99 Å) [NaS₆ octahedron]", "Pb": "6 S at 2.98 Å [PbS₆ octahedron]", "Ac": "6 S at 2.98 Å [AcS₆ octahedron]", "S1": "2 Na at 2.98 Å, 2 Ac at 2.98 Å and 2 Pb at 2.98 Å", "S2": "4 Pb at 2.98 Å, 1 Ac at 2.98 Å and 1 Na at 2.99 Å"}, "lowest_mixture_of_other_formulas": [{"formula": "PbS", "space_group": "Fm-3m", "share_of_atoms": 0.5, "formation_energy_eV_per_atom": -0.671, "structure_is_from": "the Materials Project"}, {"formula": "NaAcS2", "space_group": "I4_1/amd", "share_of_atoms": 0.5, "formation_energy_eV_per_atom": -2.11, "structure_is_by_analogy": true}], "energy_above_that_mixture_meV_per_atom": -13}, "structure": {"cell": {"a": 5.952, "c": 11.929}, "sites": [["Na", "2a", 0, 0, 0], ["Pb", "4d", 0, 0.5, 0.25], ["Ac", "2b", 0, 0, 0.5], ["S", "4c", 0, 0.5, 0], ["S", "4e", 0, 0, 0.2502]], "relaxed_in": "r²SCAN+rVV10", "before_relaxation": {"source": "a calculated one from the Alexandria database", "space_group": "I4/mmm", "cell": {"a": 5.991, "c": 12.066}, "sites": [["Na", "2a", 0, 0, 0], ["Pb", "4d", 0, 0.5, 0.25], ["Ac", "2b", 0, 0, 0.5], ["S", "4c", 0, 0.5, 0], ["S", "4e", 0, 0, 0.253]]}}, "notes_on_the_results": {"notes": ["Through its 6 S, Na shares edges with 8 Pb and 4 Ac, and corners with 4 Na (Na–S–Na 180°) and 2 Ac. Through its 6 S, Pb shares edges with 4 Na, 4 Pb and 4 Ac, and corners with 6 Pb (Pb–S–Pb 180°). Through its 6 S, Ac shares edges with 4 Na and 8 Pb, and corners with 2 Na and 4 Ac (Ac–S–Ac 180°).", "No moments survive from a start with parallel spins.", "The band gap is direct, at the zone-boundary point k = (0.5, 0.5, 0). Here k is in the reciprocal axes of the conventional cell."]}, "run_times": {"relaxation_and_ground_state": ["The learned potential PET-MAD, first guess at the structure, which DFT may not use (8 atoms): 10 s on 4 vCPUs (AMD EPYC).", "r²SCAN+rVV10 single point, 2 runs (8 atoms): 25 s (32 k-points) and 50 s (75 k-points, spin-polarised) on 4 vCPUs (Intel Xeon).", "r²SCAN+rVV10 relaxation (8 atoms, 75 k-points, 7 steps): 64 s on 4 vCPUs (AMD EPYC).", "r²SCAN+rVV10 relaxation (8 atoms, 200 k-points, 4 steps): 30 s on 16 vCPUs (Intel Xeon).", "r²SCAN+rVV10 single point with band energies, 2 runs (8 atoms, 75 k-points): 11 s (bands at 19 k-points) and 16 s (bands at 50 k-points) on 4 vCPUs (AMD EPYC).", "r²SCAN+rVV10+SOC single point with band energies (8 atoms, 32 k-points, bands at 8 k-points): 91 s on 4 vCPUs (Intel Xeon).", "r²SCAN+rVV10+SOC single point with band energies (8 atoms, 32 k-points, with a search for the band edges over many further k-points): 26 s on 16 vCPUs (AMD EPYC).", "Together these used 33 vCPU-minutes."]}}